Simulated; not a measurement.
{"material": "amorphous Ta₅₅Ba₁₉Ge₁₅Si₁₁ oxide", "nominal_atomic_percent": {"Ba": 6.16, "Ge": 4.86, "O": 67.59, "Si": 3.57, "Ta": 17.83}, "how_its_cells_were_made": "The learned potential PET-MAD-S 1.6 cooled 6 melts of about 101 atoms (starting temperature 4000 to 4400 K) at 88 to 97 K/ps, with its pressure corrected to DFT's, to 45% of their starting temperature, and then to 300 K in a few ps. VASP, in r²SCAN+rVV10 without spin, then relaxed each glass's atoms and volume at 0 K. Springs kept the hot anions from pairing. So fast a quench leaves more disorder than a real glass has, and the composition may really crystallise or unmix.", "cell": "Number 3 of 6. One cell's values scatter about the glass's.", "atoms_in_the_cell": {"Ba": 6, "Ge": 5, "O": 69, "Si": 4, "Ta": 18}, "structure": {"method": "A learned potential's quench, last relaxed in r²SCAN+rVV10 by our DFT code.", "cubic_cell_side_angstrom": 11.572, "positions_angstrom": {"Ba": [[1.35, 8.17, 6.67], [4.68, 9.19, 10.92], [9.04, 7.57, 7.62], [9.03, 3.39, 8.77], [7.11, 10.06, 3.67], [8.95, 5.89, 3.94]], "Ge": [[8.11, 9.97, 10.17], [6.34, 3.46, 11.5], [2.41, 6.19, 9.85], [1.9, 0.06, 4.03], [2.08, 0.07, 1.02]], "O": [[4.89, 1.7, 6.27], [0.87, 10.55, 4.87], [1.45, 6.16, 2.72], [9.73, 11.46, 3.86], [4.44, 0.3, 9.87], [8.69, 0.63, 6.8], [10.65, 9.45, 2.46], [0.05, 3.83, 7.79], [5.0, 5.16, 2.37], [1.89, 8.99, 2.54], [2.46, 10.22, 9.69], [10.62, 10.05, 6.53], [9.12, 7.19, 11.17], [1.39, 5.97, 8.47], [9.48, 10.1, 11.3], [6.78, 11.03, 10.7], [11.33, 10.77, 9.38], [3.41, 10.52, 1.21], [2.33, 3.19, 9.64], [3.26, 4.49, 4.62], [6.35, 7.95, 7.07], [7.5, 0.8, 2.21], [11.23, 6.31, 6.6], [9.37, 0.81, 9.57], [5.33, 8.94, 1.98], [2.19, 1.58, 4.83], [2.37, 0.8, 8.17], [8.14, 5.33, 6.44], [4.04, 5.9, 9.2], [4.64, 3.81, 11.28], [8.93, 2.82, 3.25], [7.44, 4.57, 10.77], [6.49, 0.64, 8.37], [10.33, 6.93, 2.0], [6.52, 2.04, 10.52], [2.37, 7.85, 10.41], [3.81, 7.21, 2.86], [6.68, 7.2, 3.77], [2.63, 3.86, 1.8], [0.05, 8.31, 9.01], [6.71, 6.26, 9.08], [2.11, 5.22, 11.25], [5.56, 6.97, 0.1], [4.06, 10.39, 7.68], [4.46, 8.91, 4.78], [8.73, 10.05, 8.56], [6.83, 4.05, 4.52], [7.17, 8.49, 10.24], [8.0, 8.73, 1.67], [0.19, 8.37, 0.4], [5.48, 4.96, 6.67], [3.93, 7.72, 7.31], [7.17, 2.91, 6.89], [9.08, 8.78, 4.81], [0.76, 11.01, 0.04], [11.36, 1.21, 7.56], [0.2, 1.97, 10.08], [3.5, 10.96, 3.83], [7.03, 1.18, 4.63], [2.64, 1.57, 0.31], [2.51, 3.13, 6.94], [0.05, 8.04, 4.3], [4.78, 2.42, 3.7], [10.16, 1.21, 0.89], [10.2, 5.6, 8.94], [6.66, 3.17, 1.57], [7.43, 6.08, 1.39], [6.28, 10.64, 6.16], [1.23, 0.53, 2.49]], "Si": [[6.95, 4.34, 6.14], [6.04, 0.66, 9.89], [3.3, 11.28, 8.82], [11.45, 5.47, 7.96]], "Ta": [[9.24, 1.18, 2.55], [3.19, 5.25, 2.93], [10.82, 0.56, 10.74], [0.87, 9.18, 10.33], [1.24, 2.39, 8.26], [5.3, 6.41, 7.88], [0.44, 7.71, 2.47], [6.57, 2.55, 3.36], [5.04, 9.21, 6.52], [7.31, 6.56, 11.04], [10.57, 9.77, 4.44], [6.8, 0.97, 6.53], [5.85, 6.91, 2.19], [2.85, 3.42, 11.46], [9.61, 8.47, 0.95], [10.1, 11.35, 7.79], [3.54, 2.69, 5.44], [3.7, 9.26, 2.9]]}}, "density": {"method": "The volume that VASP's r²SCAN+rVV10 gave after the learned potential's quench.", "known_error": "It was 4% from the measured density (root mean square) in 45 oxide glasses and dense films.", "g_per_cm3": 6.07}, "thermal_conductivity": {"method": "Calculated by the harmonic theory of Allen and Feldman, in r²SCAN+rVV10 without spin, by our plane-wave PAW DFT code. That relaxed the cell's atoms again at its volume, to 0.003 eV/Å, and found its force constants by perturbation theory, at 500 eV and Γ. They were interpolated to 4×4×4 wavevectors, with the long-ranged forces of the Born charges. A mode's diffusivity sums its couplings to the others by the heat flux, and we gave that sum's delta function a Gaussian's standard deviation of 1.1 meV, which is four spacings of the lower half of the modes. The modes have Bose–Einstein statistics, and the structure is frozen at every temperature. Anharmonicity, the long free paths of sound waves, any electrons' heat and a film's interfaces are left out.", "known_error": "It usually reads low, and it failed its check on films. For about 55 bulk oxide glasses at room temperature, it gave a median 0.8 of the measured value, and 0.65 to 1.1 for eight in ten. About a quarter of those were measured as diffusivities, which we multiplied by our own heat capacities. For 19 oxide and nitride films the median was 0.8 too, but that range was 0.5 to 1.6, and it predicted the changes between one laboratory's films no better than assuming none. In–Zn and In–Ga–Zn oxides read 0.45 to 0.75, and no oxide of Hf or Zr could be checked. Other temperatures are nearly unchecked, and the cold values can be much lower still, as Si₃N₄'s was at 100 K.", "at_300_k_w_per_m_k": 0.567, "along_x_y_and_z_at_300_k_w_per_m_k": [0.559, 0.576, 0.566], "by_temperature_w_per_m_k": {"100 K": 0.321, "150 K": 0.418, "200 K": 0.483, "250 K": 0.531, "300 K": 0.567, "400 K": 0.614, "500 K": 0.642, "600 K": 0.66}}, "dielectric_response": {"method": "Perturbation theory in r²SCAN+rVV10 by our DFT code, on a shifted 2×2×2 mesh, with the ions' part from the harmonic modes at Γ. One soft mode can dominate that part in a cell.", "known_error": "These weren't themselves checked against measurements. In 356 oxide cells both constants were a median 2% above those of a method in VASP, whose static constant erred by about 25% against measured oxides. That one was 1.6 to 1.8 times too high for five of nine films with much La or Zr, and only 0.4 to 0.6 of the four highest measured constants, those of Nb₂O₅, SrTa₂O₆, LaLuO₃ and a bismuth borate.", "electronic_dielectric_constant": 3.53, "static_dielectric_constant": 14.7, "mean_born_charges_e": {"Ba": 2.76, "Ge": 3.71, "O": -2.22, "Si": 3.63, "Ta": 5.75}}, "run_times": ["r²SCAN+rVV10 relaxation, perturbation theory with a field and Allen–Feldman sums in our DFT code (102 atoms): 788 s on 16 vCPUs (AMD EPYC)."]}